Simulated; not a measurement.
{"formula": "SrAl2Te4", "space_group": "I422", "property": "second-order optical susceptibility", "method": {"name": "the symmetry of the structure as r²SCAN+rVV10 relaxed it, within 0.03 Å", "program": "dft", "known_error": "It is exact for that structure, but the relaxation can lose a weak distortion, and can't find one that the starting structure's symmetry forbids."}, "notes": ["It is zero at low frequency, since the point group allows only d₁₄ = −d₂₅, which Kleinman's symmetry forbids there. At higher frequencies d₁₄ needn't be zero.", "The values leave out spin–orbit coupling.", "The remaining notes are on the crystal's structure and ground state.", "The gap in r²SCAN+rVV10 is typically 20 to 30% too narrow, by our tests.", "With spin–orbit coupling a gap in r²SCAN+rVV10 is usually too narrow, so it needn't be nearer the real one than the gap without."], "caution": "The crystal's structure or ground state is in some doubt; see the notes after the results.", "structure": {"cell": {"a": 8.312, "c": 6.688}, "sites": [["Sr", "2a", 0, 0, 0], ["Al", "4c", 0, 0.5, 0], ["Te", "8j", 0.1727, 0.6727, 0.25]], "relaxed_in": "r²SCAN+rVV10", "starting_structure": "a calculated one from the Materials Project"}, "values": {"powder_d_pm_per_V": 0.0, "largest_d_with_pump_and_harmonic_polarised_alike_pm_per_V": 0.0}, "ground_state": {"method": "r²SCAN+rVV10", "program": "dft", "energy_above_hull_meV_per_atom": 13, "magnetic_order": "none"}, "notes_on_the_results": {"notes": ["The remaining notes are on the crystal's structure and ground state.", "The crystal lies 13 meV per atom above another structure of this formula, one built by analogy with a form of BaAl₂Te₄, in space group P4/nbm."]}}